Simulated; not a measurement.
{"material": "Fd-3m SrPd₂(100) on Pm-3m LuMg(100)", "family": "joints between two conductors", "design": {"substrate": "LuMg", "film": "SrPd2", "fit": 1}, "method": "One abrupt interface between two stoichiometric slabs in vacuum, at 0 K, with the film strained to the substrate. Each crystal was relaxed beforehand in r²SCAN+rVV10 in VASP. The learned potential PET-MAD ranked its faces and endings, and with D3 chose the arrangement, and but for a ferromagnet set the film's thinning and inner displacements and each slab's far face, which DFT holds as they are. r²SCAN+rVV10 in our DFT code (PAW, 480 eV, dipole correction) relaxed up to 6 Å on each side of the interface, and the same atoms of each slab alone, for up to three pairs of endings. The values are those of the pair with the highest work of separation less what its two cuts cost in the potential.", "check_against_measurements": {"summary": "The works were compared with published values for 30 pairs. The 6 pairs of solid elements, whose values rest on estimated surface energies, were 0.27 J/m² off (root mean square), but the 24 of a metal on a carbide, nitride or boride, mostly measured as liquid drops and then raised by 28% (the median by which the solid metals' calculated surface energies exceed their liquids' measured surface tensions), were 1.3 J/m² too high on average, and their differences hardly beat predicting none (1.15 against 1.26 J/m²). The work functions of 41 faces, nearly all of elements, were 0.31 eV off, and 0.11 eV too low on average. Works between other compounds, and the distance, are unchecked. About a fifth of the library was added after this comparison: most of its magnets, ordered alloys and semimetals, every crystal of over 24 atoms, and those with Pr, Nd or a noble gas.", "properties": {"work of separation": {"bar": "missed, with an error in a change of 1.18 J/m², against a bar of 0.45 and 1.44 for predicting no change", "least_change_taken_as_resolved": "1.45 J/m²"}, "contact potential": {"bar": "missed, with an error in a change of 0.41 eV, against a bar of 0.30 and 0.82 for predicting no change", "least_change_taken_as_resolved": "0.45 eV"}}}, "known_limit": "Where our DFT code holds a lanthanide's 4f shell in the core, it uses pslibrary's PAW files with an added f projector. That projector was set by agreement with VASP, so a repeat in VASP isn't wholly independent. Where a line on other endings gives only their values, their warnings weren't printed. Such an ending may have a field, charge in its bands, next to no gap or rearranged atoms, as about half of those in a test of junctions did.", "warnings": ["The 4f electrons of Lu are held in the core, as for a trivalent atom.", "Nothing tests whether the two crystals would react, or whether this interface could be grown. Other faces, endings or oxygen contents can give very different values."], "substrate": {"formula": "LuMg", "space_group": "Pm-3m", "lattice_lengths_A": [3.71, 3.71, 3.71], "face": "(100)", "cells_in_the_ending": 1, "outer_planes_before_relaxing": "Lu, Mg at 1.9 Å", "bare_work_function_eV": 3.23}, "film": {"formula": "SrPd2", "space_group": "Fd-3m", "lattice_lengths_A": [7.834, 7.834, 7.834], "face": "(100)", "cells_in_the_ending": 1, "outer_planes_before_relaxing": "Pd₂, Sr at 1.0 Å, Pd₂ at 2.0 Å, Sr at 2.9 Å", "bare_work_function_eV": 3.85}, "fit": "4 cells of SrPd₂(100) on 9 of LuMg(100), with [01-1] along [010], in 123.9 Å² and 144 atoms; the film is strained by +0.5% and +0.5% in the plane and −0.5% along its normal", "values": {"work_of_separation_J_per_m2": 3.06, "shortest_distance_across_A": 2.5, "contact_potential_eV": 0.62}, "standard_errors": {}, "definitions": {"work_of_separation_J_per_m2": "The energy to part the interface into two relaxed slabs, with the film still strained.", "shortest_distance_across_A": "The shortest distance between an atom of the substrate and one of the film.", "contact_potential_eV": "The film's work function less the substrate's, on the bare faces that join."}, "search": ["the learned potential PET-MAD, with D3's dispersion, relaxed 48 placings of 6 pairs of endings, and has a work of separation of 3.16 J/m² for this one", "LuMg ends, before relaxing and in one cell of its face, in Lu, Mg at 1.9 Å", "SrPd₂ ends, before relaxing and in one cell of its face, in Pd₂, Sr at 1.0 Å, Pd₂ at 2.0 Å, Sr at 2.9 Å"], "other_endings": ["in the same DFT with SrPd₂ ending in Pd, Sr at 1.0 Å, Pd₂ at 2.0 Å, Sr at 2.9 Å, which ranks 0.51 J/m² behind: contact potential −0.31 eV and work of separation 2.66 J/m²", "in the same DFT with LuMg ending in Mg, Lu at 1.9 Å, which ranks 0.59 J/m² behind: contact potential +0.31 eV and work of separation 2.47 J/m²"], "bonding": "shortest distance across 2.50 Å (Pd–Lu, the film's atom first); contacts within 1.17 times their covalent radii and 0.7 Å of both atoms' shortest: Pd–Lu 25.8 per nm² at 2.50–3.27 Å, Pd–Mg 6.5 per nm² at 3.11–3.21 Å, Sr–Lu 2.4 per nm² at 3.18–3.37 Å", "structure": {"cell_A": [[11.129, 0.0, 0.0], [0.0, 11.129, 0.0], [0.0, 0.0, 38.4]], "symbols": "Mg Lu Mg Lu Mg Lu Mg Lu Mg Lu Mg Lu Mg Lu Mg Lu Mg Lu Mg Lu Mg Lu Mg Lu Mg Lu Mg Lu Mg Lu Mg Lu Mg Lu Mg Lu Mg Lu Mg Lu Mg Lu Mg Lu Mg Lu Mg Lu Mg Lu Mg Lu Mg Lu Mg Lu Mg Lu Mg Lu Mg Lu Mg Lu Mg Lu Mg Lu Mg Lu Mg Lu Sr Pd Pd Sr Pd Pd Sr Pd Pd Sr Pd Pd Sr Pd Pd Sr Pd Pd Sr Pd Pd Sr Pd Pd Sr Pd Pd Sr Pd Pd Sr Pd Pd Sr Pd Pd Sr Pd Pd Sr Pd Pd Sr Pd Pd Sr Pd Pd Sr Pd Pd Sr Pd Pd Sr Pd Pd Sr Pd Pd Sr Pd Pd Sr Pd Pd Sr Pd Pd Sr Pd Pd", "substrate_atoms": 72, "positions_from_the_learned_potential_A": [[1.86, 1.85, 6.62], [0.0, 11.13, 8.52], [1.86, 1.85, 10.37], [0.0, 0.0, 12.18], [1.85, 1.85, 14.04], [11.12, 11.03, 15.73], [1.81, 1.86, 17.28], [11.12, 0.04, 19.0], [1.86, 5.56, 6.62], [0.0, 3.71, 8.52], [1.86, 5.56, 10.37], [0.0, 3.71, 12.18], [1.85, 5.56, 14.04], [11.13, 3.81, 15.73], [1.95, 5.62, 17.64], [11.13, 3.68, 18.99], [1.86, 9.27, 6.62], [0.0, 7.42, 8.52], [1.86, 9.27, 10.37], [0.0, 7.42, 12.18], [1.85, 9.27, 14.04], [11.13, 7.42, 15.83], [1.94, 9.22, 17.63], [11.13, 7.42, 19.22], [5.56, 1.85, 6.62], [3.71, 11.13, 8.52], [5.57, 1.85, 10.37], [3.71, 0.0, 12.18], [5.56, 1.85, 14.04], [3.81, 11.08, 15.93], [5.56, 1.86, 17.96], [3.16, 0.25, 19.58], [5.56, 5.56, 6.62], [3.71, 3.71, 8.52], [5.57, 5.56, 10.37], [3.71, 3.71, 12.18], [5.56, 5.56, 14.04], [3.81, 3.76, 15.93], [5.56, 5.52, 18.41], [3.15, 3.43, 19.61], [5.56, 9.27, 6.62], [3.71, 7.42, 8.52], [5.57, 9.27, 10.37], [3.71, 7.42, 12.18], [5.56, 9.27, 14.04], [3.85, 7.42, 15.99], [5.56, 9.32, 18.4], [3.16, 7.43, 20.08], [9.27, 1.85, 6.62], [7.42, 11.13, 8.52], [9.28, 1.85, 10.37], [7.42, 0.0, 12.18], [9.27, 1.85, 14.04], [7.31, 11.08, 15.93], [9.31, 1.86, 17.28], [7.95, 0.26, 19.59], [9.27, 5.56, 6.62], [7.42, 3.71, 8.52], [9.28, 5.56, 10.37], [7.42, 3.71, 12.18], [9.27, 5.56, 14.04], [7.31, 3.76, 15.93], [9.17, 5.62, 17.64], [7.97, 3.44, 19.62], [9.27, 9.27, 6.62], [7.42, 7.42, 8.52], [9.28, 9.27, 10.37], [7.42, 7.42, 12.18], [9.27, 9.27, 14.04], [7.27, 7.42, 15.99], [9.19, 9.22, 17.63], [7.96, 7.44, 20.07], [5.56, 10.2, 31.78], [8.34, 3.21, 30.7], [8.34, 0.51, 30.7], [5.55, 1.86, 29.66], [9.74, 4.64, 28.82], [6.94, 4.64, 28.83], [8.34, 1.86, 27.79], [5.56, 0.47, 26.85], [5.56, 3.26, 26.85], [8.38, 10.26, 25.86], [6.97, 1.86, 24.77], [9.72, 1.87, 24.75], [5.56, 4.52, 24.03], [8.34, 3.27, 22.62], [8.34, 0.47, 22.6], [5.56, 1.85, 21.84], [9.68, 5.27, 20.7], [6.84, 5.14, 21.12], [11.13, 10.2, 31.78], [2.78, 3.21, 30.7], [2.78, 0.51, 30.7], [11.12, 1.86, 29.66], [4.18, 4.64, 28.82], [1.37, 4.64, 28.83], [2.77, 1.86, 27.79], [11.12, 0.47, 26.85], [11.12, 3.26, 26.85], [2.73, 10.26, 25.86], [1.39, 1.87, 24.76], [4.14, 1.87, 24.77], [11.12, 4.54, 23.87], [2.78, 3.27, 22.62], [2.78, 0.47, 22.6], [11.12, 1.86, 21.85], [4.28, 5.13, 21.12], [1.44, 5.26, 20.7], [5.56, 4.64, 31.78], [8.34, 8.77, 30.7], [8.34, 6.08, 30.7], [5.55, 7.42, 29.66], [9.74, 10.21, 28.82], [6.94, 10.21, 28.83], [8.34, 7.43, 27.79], [5.56, 6.03, 26.85], [5.56, 8.82, 26.85], [8.38, 4.59, 25.85], [6.99, 7.42, 25.03], [9.73, 7.43, 25.01], [5.55, 10.33, 24.04], [8.4, 8.81, 23.09], [8.4, 6.05, 23.07], [5.56, 7.43, 22.51], [9.68, 9.6, 20.72], [6.83, 9.72, 21.13], [11.13, 4.64, 31.78], [2.78, 8.77, 30.7], [2.78, 6.08, 30.7], [11.12, 7.42, 29.66], [4.18, 10.21, 28.82], [1.37, 10.21, 28.83], [2.77, 7.43, 27.79], [11.12, 6.03, 26.85], [11.12, 8.82, 26.85], [2.74, 4.6, 25.86], [1.38, 7.42, 25.01], [4.12, 7.43, 25.03], [11.12, 10.32, 23.87], [2.71, 8.82, 23.09], [2.72, 6.06, 23.07], [11.12, 7.43, 22.4], [4.28, 9.72, 21.13], [1.43, 9.6, 20.72]], "relaxed_positions_A": [[1.86, 1.85, 6.62], [0.0, 11.13, 8.52], [1.86, 1.85, 10.37], [0.0, 0.0, 12.18], [1.85, 1.85, 14.04], [11.13, 10.99, 15.78], [1.78, 1.86, 17.35], [11.13, -0.07, 19.04], [1.86, 5.56, 6.62], [0.0, 3.71, 8.52], [1.86, 5.56, 10.37], [0.0, 3.71, 12.18], [1.85, 5.56, 14.04], [11.13, 3.85, 15.78], [1.99, 5.67, 17.66], [11.13, 3.79, 19.04], [1.86, 9.27, 6.62], [0.0, 7.42, 8.52], [1.86, 9.27, 10.37], [0.0, 7.42, 12.18], [1.85, 9.27, 14.04], [11.13, 7.42, 15.85], [1.98, 9.17, 17.65], [11.13, 7.42, 19.26], [5.56, 1.85, 6.62], [3.71, 11.13, 8.52], [5.57, 1.85, 10.37], [3.71, 0.0, 12.18], [5.56, 1.85, 14.04], [3.79, 11.1, 15.92], [5.56, 1.86, 17.94], [3.21, 0.21, 19.6], [5.56, 5.56, 6.62], [3.71, 3.71, 8.52], [5.57, 5.56, 10.37], [3.71, 3.71, 12.18], [5.56, 5.56, 14.04], [3.79, 3.74, 15.92], [5.56, 5.58, 18.41], [3.2, 3.5, 19.61], [5.56, 9.27, 6.62], [3.71, 7.42, 8.52], [5.57, 9.27, 10.37], [3.71, 7.42, 12.18], [5.56, 9.27, 14.04], [3.83, 7.42, 15.91], [5.56, 9.25, 18.41], [3.16, 7.43, 20.21], [9.27, 1.85, 6.62], [7.42, 11.13, 8.52], [9.28, 1.85, 10.37], [7.42, 0.0, 12.18], [9.27, 1.85, 14.04], [7.34, 11.1, 15.92], [9.34, 1.86, 17.35], [7.91, 0.21, 19.6], [9.27, 5.56, 6.62], [7.42, 3.71, 8.52], [9.28, 5.56, 10.37], [7.42, 3.71, 12.18], [9.27, 5.56, 14.04], [7.34, 3.74, 15.92], [9.14, 5.67, 17.66], [7.92, 3.5, 19.61], [9.27, 9.27, 6.62], [7.42, 7.42, 8.52], [9.28, 9.27, 10.37], [7.42, 7.42, 12.18], [9.27, 9.27, 14.04], [7.29, 7.42, 15.91], [9.14, 9.17, 17.65], [7.96, 7.43, 20.21], [5.56, 10.2, 31.87], [8.34, 3.21, 30.78], [8.34, 0.51, 30.78], [5.55, 1.86, 29.74], [9.74, 4.64, 28.91], [6.94, 4.64, 28.91], [8.34, 1.86, 27.87], [5.56, 0.47, 26.93], [5.56, 3.25, 26.93], [8.38, 10.25, 25.94], [6.98, 1.86, 24.86], [9.73, 1.86, 24.83], [5.56, 4.52, 24.11], [8.35, 3.25, 22.7], [8.35, 0.47, 22.7], [5.56, 1.86, 21.91], [9.65, 5.23, 20.79], [6.84, 5.11, 21.2], [11.13, 10.2, 31.87], [2.78, 3.21, 30.78], [2.78, 0.51, 30.78], [11.12, 1.86, 29.74], [4.18, 4.64, 28.91], [1.37, 4.64, 28.91], [2.77, 1.86, 27.87], [11.12, 0.47, 26.93], [11.12, 3.25, 26.93], [2.74, 10.25, 25.94], [1.39, 1.86, 24.83], [4.14, 1.86, 24.86], [11.12, 4.52, 23.94], [2.77, 3.25, 22.71], [2.77, 0.47, 22.7], [11.12, 1.86, 21.85], [4.28, 5.11, 21.2], [1.47, 5.23, 20.79], [5.56, 4.64, 31.87], [8.34, 8.77, 30.78], [8.34, 6.08, 30.78], [5.55, 7.42, 29.74], [9.74, 10.21, 28.91], [6.94, 10.21, 28.91], [8.34, 7.43, 27.87], [5.56, 6.03, 26.93], [5.56, 8.82, 26.93], [8.38, 4.61, 25.94], [6.99, 7.43, 25.11], [9.74, 7.43, 25.08], [5.56, 10.33, 24.11], [8.4, 8.79, 23.15], [8.4, 6.06, 23.15], [5.56, 7.42, 22.58], [9.65, 9.62, 20.79], [6.84, 9.74, 21.2], [11.13, 4.64, 31.87], [2.78, 8.77, 30.78], [2.78, 6.08, 30.78], [11.12, 7.42, 29.74], [4.18, 10.21, 28.91], [1.37, 10.21, 28.91], [2.77, 7.43, 27.87], [11.12, 6.03, 26.93], [11.12, 8.82, 26.93], [2.74, 4.61, 25.94], [1.38, 7.43, 25.08], [4.13, 7.43, 25.11], [11.12, 10.33, 23.94], [2.72, 8.79, 23.15], [2.72, 6.06, 23.15], [11.12, 7.43, 22.45], [4.28, 9.74, 21.21], [1.47, 9.62, 20.79]], "largest_force_eV_per_A": 0.017}, "run_times": ["structure search with the learned potential PET-MAD and D3 (144 atoms): 242 s on 16 vCPUs (AMD EPYC).", "r²SCAN+rVV10 relaxation of a slab in our DFT code, 5 runs (72 to 144 atoms): 181 to 2,329 s each on 16 vCPUs (AMD EPYC).", "r²SCAN+rVV10 single point of a slab in our DFT code, 3 runs (144 atoms): 651 to 844 s each on 60 vCPUs (AMD EPYC).", "r²SCAN+rVV10 single point of a slab in our DFT code, 2 runs (72 atoms): 251 to 292 s each on 16 vCPUs (AMD EPYC).", "r²SCAN+rVV10 relaxation of a slab in our DFT code, 2 runs (72 atoms): 105 to 159 s each on 16 vCPUs (AMD EPYC, Intel Xeon).", "r²SCAN+rVV10 single point of a slab in our DFT code, 2 runs (72 atoms): 157 to 168 s each on 16 vCPUs (Intel Xeon).", "a step, with no result as it stopped with an error, 4 runs: 4 to 5 s each on 16 vCPUs (AMD EPYC, Intel Xeon)."]}